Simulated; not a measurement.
{"material": "amorphous SiO₂/largely crystalline HfO₂ with an oxide layer of 75% Li and 25% Ta", "family": "dipole layers between amorphous silica and largely crystalline hafnia", "design": {"dopant": "Ta", "codopant": "Li", "share": 75}, "added_cations_1e14_per_cm2": {"Li": 5.44, "Ta": 1.81}, "method": "Learned potentials made this structure. NEP89 quenched the two films, and PET-MAD relaxed them, and then, with every mass set to 25 u, melted the middle of the stack at 5000 K, held it at 3200 K for 4.5 ps, cooled it to 1400 K in 9 ps and then to 100 K, and relaxed it. r²SCAN at 500 eV (PAW, Γ point, dipole correction) then relaxed it for up to 12 steps, towards 0.12 eV/Å. Atoms tagged 0 stayed where the potentials put them, and those tagged 2 moved as one body. The undoped stacks' and crystalline oxides' values were calculated beforehand in the DFT code, with the same PAW files. A threshold shift is the vacuum step of a blank, which is the same stack with a layer of HfO₂, less this stack's.", "check_against_measurements": "This method missed its check: for six elements, differences between mean shifts were 0.32 V off, where 0.25 was allowed and predicting no change gives 0.44. That supports a large change's direction, and not its size. The other quantities are unchecked. No measured shift was compared for Li.", "limits": "There is no silicon channel, gate metal or fixed charge, and the layer was put at the interface by hand. The potentials have no explicit long-range electrostatics. PET-MAD's energies favour large dipoles more than r²SCAN's do, so it probably exaggerates differences between layers. The slab's free faces can set its gap. The melt's height is fixed by an assumed volume for each oxide, which the added thickness mostly repeats.", "note": "This is one small glass. Its step scatters from glass to glass by 0.6 to 1.2 V, depending on the layer, so only the mean of many is a prediction. A state's shares are as the DFT code divides it among the atoms, and another division would give other shares.", "zero_of_the_shifts": "The blank only adds HfO₂ to HfO₂, which should shift nothing, yet its vacuum step lies 0.26 ± 0.05 V from that of the stack with no layer, for an unknown cause. So the zero of these shifts is unsure by about that much, and those from the blank were mostly more negative than the measured ones.", "threshold_shift_of_all_cells_V": {"mean": -0.899, "standard_error": 0.077, "cells": 127, "mean_from_the_stack_with_no_layer": -0.644}, "r2SCAN": {"vacuum_step_hafnia_less_silica_eV": -0.274, "slab_gap_eV": 3.862, "highest_filled_state_shares": {"O": 0.92, "Si": 0.0, "Hf": 0.05, "Li": 0.02, "Ta": 0.0}, "lowest_empty_state_shares": {"O": 0.39, "Si": 0.0, "Hf": 0.53, "Li": 0.0, "Ta": 0.08}, "threshold_shift_V": -1.548, "largest_force_left_eV_per_angstrom": 0.067, "dopants": {"Li": {"effective_coordination_number": 2.97, "oxygen_bond_angstrom": 1.938, "share_of_its_oxygens_on_Si": 0.5, "share_of_its_oxygens_on_Hf": 0.61}, "Ta": {"effective_coordination_number": 4.8, "oxygen_bond_angstrom": 1.939, "share_of_its_oxygens_on_Si": 0.1, "share_of_its_oxygens_on_Hf": 0.9}}, "Si_O_Si_bridges": 40, "oxygens_on_one_Si": 16, "O_O_bonds": 0}, "structure_from_the_learned_potentials": {"cell_angstrom": [10.5, 10.5, 28.0], "elements": "O O Si O O O O O O Si Si Si Si O O Si O Si O O O Si Si O O Si O O Si O O O O Si O Si Si O O Si O O O O O O O O Si O O O Si O O O O Si Si Si Si O Si Si O O O O O Si O O Hf O O Hf O Hf Hf O O O Hf Hf O O Hf O Hf O Hf O O O Hf O Hf O O O O O Hf O O O O O O O O O O O O O O O O Hf O O Hf Hf O O O Hf O O Hf Hf O O O Hf O O Hf Hf O Hf Hf Hf Li O O Ta Ta Li Li O Li Li Li O O O O O", "tags": "1100100101001000111011101110101010011110011010010110010101100001001110102121212121212111222222121111122122221112111121111112112222112222122121221111111111111111", "positions_angstrom": [[10.077, 0.446, 14.419], [4.3, 8.385, 9.866], [0.344, 5.976, 6.177], [9.718, 9.804, 5.366], [2.919, 1.384, 12.339], [4.152, 6.838, 7.864], [7.251, 0.693, 5.25], [8.165, 4.257, 11.286], [0.529, 8.757, 7.484], [7.112, 10.429, 11.336], [0.458, 9.596, 8.856], [3.5, 6.407, 6.437], [4.359, 4.714, 12.096], [6.832, 5.11, 6.727], [0.654, 3.058, 7.909], [5.507, 4.121, 6.596], [6.914, 10.351, 9.733], [9.424, 8.377, 11.152], [7.79, 5.583, 9.084], [6.113, 8.684, 7.87], [1.435, 2.392, 10.36], [5.251, 3.253, 9.654], [7.862, 5.813, 10.704], [4.323, 5.068, 5.98], [0.133, 8.525, 12.203], [0.305, 7.642, 13.602], [4.068, 2.267, 10.138], [5.189, 3.599, 8.104], [0.381, 2.097, 9.193], [5.562, 2.706, 5.724], [6.62, 6.654, 11.266], [8.28, 10.356, 7.453], [5.129, 1.546, 14.297], [6.818, 10.139, 8.136], [4.544, 0.043, 5.334], [4.967, 3.168, 14.635], [2.815, 2.457, 11.187], [5.8, 9.982, 12.157], [9.693, 9.11, 9.731], [5.759, 1.071, 5.887], [3.595, 9.379, 7.484], [4.192, 6.234, 12.504], [6.721, 2.649, 9.855], [9.48, 6.137, 7.107], [2.894, 3.992, 11.821], [8.721, 3.647, 7.457], [3.735, 7.748, 5.475], [1.778, 9.362, 9.778], [0.486, 8.895, 5.85], [9.414, 2.314, 9.88], [9.141, 6.799, 10.972], [1.92, 6.02, 6.655], [4.563, 8.34, 8.288], [7.845, 1.394, 11.734], [1.916, 9.595, 5.405], [5.015, 4.61, 10.559], [0.292, 7.362, 5.281], [2.759, 8.393, 10.637], [10.338, 4.557, 18.057], [8.717, 0.44, 5.982], [3.476, 9.358, 5.856], [0.119, 4.393, 5.698], [10.071, 3.192, 6.692], [8.077, 2.718, 10.719], [9.642, 1.796, 5.98], [0.574, 0.648, 8.48], [3.26, 9.041, 12.025], [3.63, 3.651, 15.366], [5.199, 3.868, 13.169], [8.234, 5.179, 7.594], [8.243, 9.33, 11.797], [5.866, 0.78, 7.483], [6.688, 5.807, 21.223], [1.161, 1.283, 16.905], [4.939, 6.921, 20.932], [6.622, 1.101, 15.829], [6.686, 4.434, 22.696], [3.891, 0.003, 13.4], [1.44, 3.144, 22.324], [4.922, 5.522, 17.182], [3.19, 4.435, 22.694], [0.935, 4.693, 16.882], [8.439, 8.394, 22.319], [4.914, 7.021, 18.574], [1.442, 9.649, 20.737], [4.466, 8.638, 14.18], [0.771, 10.294, 15.667], [1.644, 8.744, 17.143], [3.188, 5.807, 21.221], [3.188, 9.684, 22.695], [10.189, 0.561, 21.219], [10.189, 4.437, 22.696], [3.189, 1.994, 22.75], [6.689, 7.244, 22.748], [1.577, 7.925, 18.919], [1.44, 4.398, 20.74], [3.026, 4.776, 16.942], [10.359, 5.861, 19.026], [1.303, 8.458, 14.563], [2.973, 6.13, 18.844], [6.742, 7.369, 13.955], [8.437, 4.399, 20.741], [8.439, 3.143, 22.323], [7.532, 6.641, 16.529], [10.189, 1.995, 22.748], [3.188, 7.243, 22.746], [4.939, 1.672, 20.933], [10.189, 7.246, 22.747], [2.723, 6.369, 15.724], [10.456, 3.105, 18.848], [6.61, 3.253, 18.524], [8.437, 9.648, 20.735], [8.852, 9.195, 16.798], [6.964, 0.573, 19.149], [3.471, 8.495, 19.232], [6.278, 3.375, 15.629], [8.438, 6.923, 20.932], [2.736, 10.407, 14.999], [6.637, 5.948, 19.064], [3.135, 8.267, 15.646], [9.748, 0.586, 19.063], [9.934, 8.384, 19.058], [4.958, 9.988, 18.537], [6.688, 0.558, 21.223], [6.678, 8.646, 18.686], [3.237, 0.645, 19.142], [10.188, 9.687, 22.689], [1.44, 8.394, 22.32], [4.938, 9.645, 20.738], [1.44, 1.675, 20.932], [8.384, 2.333, 18.671], [1.716, 1.926, 18.588], [4.94, 4.396, 20.738], [6.69, 1.994, 22.749], [6.689, 9.685, 22.694], [4.939, 8.391, 22.322], [0.704, 6.139, 13.365], [8.438, 1.674, 20.932], [3.188, 0.558, 21.224], [5.458, 7.79, 12.568], [1.438, 6.924, 20.931], [6.815, 4.783, 17.254], [10.188, 5.809, 21.224], [4.94, 3.142, 22.321], [3.835, 6.145, 9.758], [8.205, 1.501, 16.934], [2.312, 6.875, 10.549], [8.529, 9.569, 18.614], [7.809, 8.086, 15.351], [4.844, 3.079, 19.24], [8.551, 6.732, 18.878], [9.371, 7.777, 14.399], [1.11, 5.48, 15.019], [9.361, 0.322, 12.862], [1.639, 5.75, 11.845], [5.215, 0.728, 17.05], [3.066, 3.279, 18.307], [8.8, 4.292, 17.536], [4.63, 8.425, 17.086], [6.982, 9.816, 15.102]]}, "structure_after_r2SCAN": {"cell_angstrom": [10.5, 10.5, 28.0], "elements": "O O Si O O O O O O Si Si Si Si O O Si O Si O O O Si Si O O Si O O Si O O O O Si O Si Si O O Si O O O O O O O O Si O O O Si O O O O Si Si Si Si O Si Si O O O O O Si O O Hf O O Hf O Hf Hf O O O Hf Hf O O Hf O Hf O Hf O O O Hf O Hf O O O O O Hf O O O O O O O O O O O O O O O O Hf O O Hf Hf O O O Hf O O Hf Hf O O O Hf O O Hf Hf O Hf Hf Hf Li O O Ta Ta Li Li O Li Li Li O O O O O", "tags": "1100100101001000111011101110101010011110011010010110010101100001001110102121212121212111222222121111122122221112111121111112112222112222122121221111111111111111", "positions_angstrom": [[10.221, 0.321, 14.346], [4.313, 8.404, 9.859], [0.344, 5.976, 6.177], [9.718, 9.804, 5.366], [2.976, 1.273, 12.299], [4.152, 6.838, 7.864], [7.251, 0.693, 5.25], [8.188, 4.214, 11.28], [0.529, 8.757, 7.484], [7.168, 10.353, 11.332], [0.458, 9.596, 8.856], [3.5, 6.407, 6.437], [4.489, 4.602, 12.087], [6.832, 5.11, 6.727], [0.654, 3.058, 7.909], [5.507, 4.121, 6.596], [6.958, 10.317, 9.73], [9.504, 8.312, 11.147], [7.805, 5.567, 9.085], [6.113, 8.684, 7.87], [1.535, 2.368, 10.317], [5.322, 3.205, 9.635], [7.909, 5.766, 10.704], [4.323, 5.068, 5.98], [0.258, 8.412, 12.156], [0.413, 7.473, 13.532], [4.169, 2.191, 10.129], [5.189, 3.599, 8.104], [0.428, 2.095, 9.201], [5.562, 2.706, 5.724], [6.675, 6.616, 11.262], [8.28, 10.356, 7.453], [5.286, 1.352, 14.231], [6.818, 10.139, 8.136], [4.544, 0.043, 5.334], [5.207, 2.98, 14.52], [2.905, 2.369, 11.171], [5.873, 9.845, 12.137], [9.713, 9.065, 9.723], [5.759, 1.071, 5.887], [3.595, 9.379, 7.484], [4.28, 6.108, 12.528], [6.807, 2.622, 9.778], [9.48, 6.137, 7.107], [3.02, 3.888, 11.829], [8.721, 3.647, 7.457], [3.735, 7.748, 5.475], [1.779, 9.328, 9.778], [0.486, 8.895, 5.85], [9.48, 2.293, 9.921], [9.196, 6.741, 10.954], [1.92, 6.02, 6.655], [4.563, 8.34, 8.288], [7.847, 1.347, 11.721], [1.916, 9.595, 5.405], [5.101, 4.561, 10.534], [0.292, 7.362, 5.281], [2.776, 8.352, 10.628], [10.629, 4.228, 17.943], [8.717, 0.44, 5.982], [3.476, 9.358, 5.856], [0.119, 4.393, 5.698], [10.071, 3.192, 6.692], [8.114, 2.672, 10.719], [9.642, 1.796, 5.98], [0.574, 0.648, 8.48], [3.254, 8.934, 12.048], [3.882, 3.492, 15.239], [5.407, 3.703, 13.056], [8.234, 5.179, 7.594], [8.347, 9.295, 11.799], [5.866, 0.78, 7.483], [7.01, 5.442, 21.105], [1.386, 0.987, 16.844], [5.261, 6.556, 20.814], [6.844, 0.914, 15.755], [7.008, 4.069, 22.577], [3.901, -0.111, 13.417], [1.762, 2.779, 22.205], [5.229, 5.27, 17.053], [3.512, 4.07, 22.576], [1.215, 4.404, 16.767], [8.761, 8.029, 22.201], [5.237, 6.737, 18.452], [1.763, 9.284, 20.618], [4.588, 8.564, 14.171], [0.688, 10.023, 15.695], [1.924, 8.556, 17.174], [3.51, 5.442, 21.102], [3.51, 9.32, 22.577], [10.511, 0.196, 21.101], [10.511, 4.072, 22.578], [3.511, 1.629, 22.632], [7.011, 6.879, 22.63], [1.912, 7.622, 18.87], [1.762, 4.034, 20.621], [3.297, 4.56, 16.859], [10.663, 5.508, 18.936], [1.3, 8.222, 14.643], [3.289, 5.818, 18.731], [6.776, 7.146, 14.001], [8.759, 4.034, 20.622], [8.761, 2.778, 22.205], [7.857, 6.382, 16.476], [10.511, 1.631, 22.629], [3.51, 6.878, 22.628], [5.261, 1.307, 20.814], [10.511, 6.882, 22.629], [2.939, 6.197, 15.694], [10.753, 2.776, 18.727], [6.902, 2.934, 18.377], [8.759, 9.284, 20.617], [9.321, 8.98, 16.616], [7.267, 0.232, 19.032], [3.803, 8.165, 19.151], [6.543, 3.154, 15.485], [8.76, 6.558, 20.813], [2.751, 10.168, 14.958], [6.945, 5.63, 18.951], [3.263, 8.119, 15.642], [10.03, 0.243, 18.939], [10.208, 8.02, 18.926], [5.257, 9.712, 18.417], [7.01, 0.193, 21.104], [7.028, 8.324, 18.476], [3.547, 0.325, 19.025], [10.51, 9.322, 22.571], [1.762, 8.029, 22.201], [5.26, 9.28, 20.62], [1.762, 1.31, 20.814], [8.681, 2.01, 18.563], [2.04, 1.629, 18.477], [5.262, 4.032, 20.619], [7.012, 1.629, 22.63], [7.011, 9.32, 22.576], [5.261, 8.026, 22.203], [0.877, 5.991, 13.28], [8.76, 1.31, 20.813], [3.51, 0.193, 21.105], [5.529, 7.692, 12.607], [1.76, 6.559, 20.812], [7.112, 4.492, 17.151], [10.51, 5.444, 21.105], [5.262, 2.778, 22.203], [3.92, 6.091, 9.751], [8.482, 1.217, 16.81], [2.385, 6.819, 10.493], [8.851, 9.217, 18.477], [7.963, 7.834, 15.289], [5.143, 2.721, 19.092], [8.868, 6.38, 18.779], [9.398, 7.54, 14.162], [1.359, 5.322, 14.933], [9.489, 0.2, 12.804], [1.846, 5.641, 11.802], [5.465, 0.534, 16.996], [3.378, 2.982, 18.139], [9.09, 3.989, 17.43], [4.891, 8.19, 16.982], [7.2, 9.59, 15.136]]}, "run_times": ["melt and quench of 2 cells with the learned potential PET-MAD, 64 runs (160 atoms): 2,686 to 5,239 s each on 4 vCPUs (AMD EPYC, Intel Xeon).", "r²SCAN relaxation, 127 runs (160 atoms): 99 to 911 s each on 16 vCPUs (AMD EPYC, Intel Xeon).", "HSE06 single point, 3 runs (160 atoms): 622 to 738 s each on 16 vCPUs (Intel Xeon)."]}